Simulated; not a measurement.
{"formula": "BaZrO3", "space_group": "I4/mcm", "property": "point defect", "of": {"defect": "Ba on Zr's site"}, "method": {"name": "r²SCAN supercell at one k-point, searched from several starting structures in PBEsol, relaxed in VASP, given its energies by single points in our DFT code, corrected for its size, and set against HSE06's band edges", "program": "VASP 6.6.1 for the supercells' structures, with our DFT code for their energies, our DFT code for the band edges and the permittivity, and pydefect 0.10.1 for the correction", "known_error": "This sort of defect wasn't checked systematically, but donors' levels deeper than 0.1 eV were 0.4 eV from measured ones on average, and anion vacancies' 0.6 eV; formation energies were 0.5 eV off for Schottky and Frenkel pairs, nearly all in halides, and a like calculation of neutral oxygen vacancies was 0.8 eV off. All those tests but the oxygen vacancies' had VASP's energies for the supercells, and not our DFT code's. The cells weren't relaxed again in our DFT code, which would usually change the energies only slightly."}, "notes": ["The remaining notes are on the crystal's structure and ground state.", "The gap in r²SCAN is typically 20 to 30% too narrow, by our tests."], "caution": "Some of these results are doubtful; see the notes after them.", "values": {"host_band_gap_eV": 4.7, "stable_charges": null, "transition_levels": [{"charges": "+3/+2", "above_valence_band_eV": null, "below_conduction_band_eV": null}, {"charges": "+2/0", "above_valence_band_eV": null, "below_conduction_band_eV": null}, {"charges": "0/-2", "above_valence_band_eV": 1.45, "below_conduction_band_eV": 3.25}], "formation_energy_with_fermi_level_at_valence_band_top_eV": {"+4": null, "+3": null, "+2": null, "+1": 4.47, "0": 4.35, "-2": 7.25}, "formation_energy_with_fermi_level_in_mid_gap_eV": 2.55, "growth_for_these_energies": {"favours_the_defect": "most", "chemical_potentials_from_elements_at_0_K_eV": {"Ba": -4.62, "Zr": -10.06}, "in_equilibrium_with": ["O₂ gas at 1000 K and 1 bar", "solid Ba₄Zr₃O₁₀ from Alexandria"]}, "opposite_growth": {"chemical_potentials_from_elements_at_0_K_eV": {"Ba": -1.34, "Zr": -0.4}, "in_equilibrium_with": ["solid ZrO₂ from the Materials Project", "solid ZrO (structure by analogy)"], "adds_to_formation_energy_eV": 6.38}, "unpaired_electrons": {"+3": 1, "+2": 0, "0": 0, "-2": 0}}, "structure": {"cell": {"a": 5.946, "c": 8.412}, "sites": [["Ba", "4b", 0, 0.5, 0.25], ["Zr", "4c", 0, 0, 0], ["O", "4a", 0, 0, 0.25], ["O", "8h", 0.2429, 0.7429, 0]], "relaxed_in": "r²SCAN", "starting_structure": "a calculated one from the Materials Project"}, "ground_state": {"method": "r²SCAN", "program": "our DFT code", "energy_above_hull_meV_per_atom": 0, "magnetic_order": "none"}, "notes_on_the_results": {"notes": ["Charges from +4 to −2 were calculated, in a supercell of 60 atoms whose images lie 10.3 Å apart. There, at one mean-value k-point, away from Γ, VASP relaxed 24 defect structures with PBEsol, and then, with r²SCAN, the best at each charge that the defect held. A relaxation stops, often at its first step in the second functional, once it is predicted to gain under 4 meV more in the first or 8 meV in the second, and that gain is counted. One that runs out of steps may have up to 50 meV left. The size correction (after Kumagai and Oba) uses a static permittivity of 53.", "Aligned by the mean electrostatic potential, HSE06's valence-band top lies 0.72 eV below r²SCAN's, and its conduction-band bottom 0.28 eV above r²SCAN's, whose gap is 3.69 eV with the supercell's settings. Unless it is said below, a deep level stays put while those edges move, so its depth changes by that edge's shift.", "The formation energies and levels are from single points in our DFT code with r²SCAN, at the same k-point, on the structures that VASP relaxed: the perfect cell's and the defect's at charges of +4, +3, +2, +1, 0, −1 and −2, and also as the trapped hole distorts it. The elements' energies are our DFT code's too, as the chemical potentials are. The structures, the spins, the orbitals that decide which states count and the relaxation that follows a capture are VASP's. So are r²SCAN's own gap and band edges above.", "The level (0/−2) takes more than one electron at once (negative U), and there the charge −1 lies 0.20 eV higher with its hole self-trapped (and its self-interaction taken out).", "At a charge of −2, it has 6 O at 2.41 to 2.48 Å, where Zr had 6 O at 2.10 Å. At a charge of 0, it has 6 O at 2.42 to 2.85 Å, where Zr had 6 O at 2.10 Å, and lies 0.7 Å off the site, and one O atom has moved 1.6 Å away from the defect's site. At a charge of +3, with one unpaired electron and 76% of the atoms' spin on two O, it has 6 O at 2.39 to 2.61 Å, where Zr had 6 O at 2.10 Å, and lies 1.0 Å off the site, and 2 O atoms have moved 1.5 to 1.7 Å off their sites.", "At a charge of +2 it or the atoms near it can rearrange, but the best such structure that was found misses being stable by 0.23 eV where it comes nearest: it has 6 O at 2.42 to 2.58 Å, where Zr had 6 O at 2.10 Å, and lies 0.8 Å off the site, and one O atom has moved 1.6 Å away from the defect's site.", "The following capture's numbers are only for information, and aren't settled, since one of its two states is never stable. At a charge of −1 the defect can capture an electron from the conduction-band bottom, which frees 3.45 eV. The atoms then move, by 8.3 amu^½ Å in mass-weighted distance, and give 1.47 eV to phonons, so the emission peaks at 1.98 eV. Of that relaxation, 0.41 eV is the correction for the cell's size, mostly for the ions' polarisation beyond it. The motion and its forces are only those within the cell. By the forces that set off that motion, the phonons' mean energy is 56 meV, and so the Huang–Rhys factor is 26. That makes the band 0.67 eV wide at half its height in the cold, and 0.76 eV at 300 K. The two states' parabolas cross 0.67 eV up, which is the classical barrier to capture without light. Any error in HSE06's gap passes into these energies. This capture is at the level (−1/−2), 1.25 eV above the valence-band top and 3.45 eV below the conduction-band bottom. That isn't among the levels above, since the state at a charge of −1 misses being stable by 0.20 eV where it comes nearest. In that state the hole traps itself. It is shared by two O, which close from 2.73 to 2.23 Å and hold 42% and 39% of its orbital.", "Where this defect's charge is +4, +3, +2 or +1, an atom has left its site, or a carrier lies some way off, so the defect has no clear centre. The size correction's point charge is then put at whichever of several places, among the defect's parts, makes the correction largest. One point charge describes so extended a defect only roughly, so those energies and their levels are less sure.", "The closed shell at a charge of +2 came out unstable beside a stable open one, from whose structure it wasn't started. So a lower form or spin of it may have been missed, and its energy and levels aren't settled.", "These numbers aren't settled, and are only for information. The charges that came out stable are +3, 0 and −2. With the Fermi level at the valence-band top, the formation energy came out at 3.25 eV at a charge of +2.", "With the Fermi level at the valence-band top, the formation energy is 6.00 eV at a charge of −1. By these runs that charge is never stable.", "O₂ is taken as no richer than at 1000 K and 1 bar, and all else is at 0 K. With the Fermi level less than 1.07 eV below the conduction-band bottom its energy is below zero, so it would form until it had pushed the Fermi level back.", "At a charge of +4, where it isn't stable, the last carriers may be the band's own, which only so small a cell holds near the defect. This Ba has no valence electron left to give once the defect's charge is −2, so at 0 the further holes are on the host's atoms, some of which may have formed a new bond. Only the nearest neighbours are listed, so longer bonds may be left out. HSE06 often makes so wide a gap too narrow, by a few tenths of an eV or, in the widest, by over 2 eV, so levels may lie further from one edge or both than is given, and one just inside the true gap may be missed. The edges' error also passes into the formation energies of charged states, and of those with a shallow or localised carrier.", "At one or more charges, the potentials at the distant atoms, on which the correction for the supercell's size is aligned, disagree among themselves. So that correction is unusually uncertain there, and the values that it's likeliest to spoil aren't given."]}, "run_times": {"this_property": ["Our DFT code, r²SCAN single point, 11 runs: from 7 s (10 atoms, 75 k-points) to 76 s (60 atoms, 1 k-point, spin-polarised, charged cell) on 4 vCPUs, summing to 7.3 min.", "Our DFT code, HSE06 single point (10 atoms, 75 k-points): 12 s on 16 vCPUs (AMD EPYC).", "Our DFT code, r²SCAN single point with band energies, 2 runs (10 atoms, 5×5×5 k-mesh): 5 s (bands at 4 k-points) and 11 s (bands at 16 k-points) on 4 vCPUs.", "Our DFT code, r²SCAN DFPT Γ-point phonons, permittivity and Born charges with their ground state (10 atoms, 75 k-points, further k-points of its own for the field's response): 11 s on 16 vCPUs (AMD EPYC).", "pydefect, finite-size charge corrections, 35 runs: 2 to 4 s each on 4 vCPUs, summing to 79 s.", "Its runs, timed or not, include those on the perfect crystal, and any on an element, but not those behind its hull of competing phases."]}}